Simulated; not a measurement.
{"formula": "Ti2VO6", "space_group": "Pnnm", "property": "refractive index and optical absorption", "method": {"name": "r²SCAN+U by independent particles, moved to HSE06's gap, without excitons, local fields, phonons or spin–orbit coupling", "program": "dft", "known_error": "We have no test on magnets, and in our tests on 54 other crystals with direct gaps over 1.2 eV, it missed the refractive index measured below the gap by 3% on average."}, "notes": ["The onsets share the error of HSE06's gap. In our tests on seven magnetic oxides of Ti or V, HSE06's gap was 0.9 to 2.2 eV wider than the measured one.", "Coordinates of k are in the reciprocal axes of the conventional cell.", "The remaining notes are on the crystal's structure and ground state.", "r²SCAN+U can choose the wrong magnetic order, or give one to a crystal that really has none.", "A U can give moments to a compound with one d electron that really has none, as it does the metal SrVO₃, and VO₂, whose ions really pair."], "caution": "Some of these results are doubtful; see the notes after them.", "values": {"refractive_index_at_long_wavelengths": 2.32, "electronic_permittivity": 5.37, "refractive_index_at_589_nm": 2.41, "refractive_index_at_589_nm_by_polarisation": {"along a": 2.36, "along b": 2.54, "along c": 2.33}, "birefringence_at_long_wavelengths": 0.186, "birefringence_at_589_nm": 0.208, "abbe_number": 18, "onset_of_direct_absorption_at_1_per_μm_eV": 3.05, "onset_above_band_gap_eV": 0.27, "onset_of_direct_absorption_at_10_per_μm_eV": 3.87, "direct_absorption_at_589_nm_per_μm": 0, "efficiency_of_an_ideal_solar_cell_0.5_μm_thick_by_direct_absorption_percent": 2.7}, "structure": {"cell": {"a": 4.665, "b": 4.969, "c": 8.412}, "sites": [["Ti", "4e", 0, 0, 0.1932], ["V", "2c", 0, 0.5, 0], ["O", "4g", 0.1867, 0.18, 0], ["O", "8h", 0.2337, 0.6668, 0.1712]], "relaxed_in": "r²SCAN+U (U = 1.4 eV on Ti and 1 eV on V)", "starting_structure": "a calculated one from the Alexandria database"}, "ground_state": {"method": "r²SCAN+U", "program": "dft", "energy_above_hull_meV_per_atom": 48, "magnetic_order": "antiferromagnetic"}, "notes_on_the_results": {"notes": ["Every transition is moved up by 1.55 eV, which makes the least direct gap 3.01 eV, as in HSE06. The band gap in HSE06 is 2.78 eV, and without phonons nothing is absorbed between the two.", "The transition across r²SCAN+U's least direct gap, at the zone-boundary point k = (0.5, 0, 0.5), is forbidden or nearly so: its Kane energy 2|p|²/m is under 0.01 eV. The first transition at that point whose mean Kane energy is 1 eV or more lies 1.44 eV higher.", "Some polarisation reaches 1 per μm at 3.03 eV, and at 3.15 eV all of them do, a spread of 0.11 eV. By axis, it is first reached at 3.09 eV along a, 3.03 eV along b and 3.04 eV along c. In between, the strongest absorption falls back to 1.6 per μm, at 3.15 eV.", "Up to 10 eV, the mean ε₂, smoothed, has peaks of 1.6 at 4.0 eV, 8.8 at 5.9 eV and 8.3 at 9.2 eV.", "Sunlight (AM1.5G) offers 3.3 mA/cm² above the band gap of 2.78 eV, of which a film 500 nm thick on a mirror, with no reflection at its front, absorbs 1.2 by direct transitions. With only the radiative loss of a perfect absorber with that gap, a film's efficiency would be 2.7%. That is as uncertain as the absorption near the edge.", "The shift exceeds the gap that it corrects, so the strength of the absorption near the edge is uncertain. Where that absorption is strong, the index is uncertain too, even at long wavelengths. In a magnet one shift for all transitions is crude, and those within an ion's own shell, which colour many such crystals, are missing.", "The remaining notes are on the crystal's structure and ground state.", "Another structure of this formula, one from Alexandria in space group P4_2/mnm, lies 29 meV per atom below the crystal."]}, "run_times": {"this_property": ["HSE06 single point with band energies (18 atoms, 54 k-points, bands at 7 k-points, spin-polarised): 43 s on 16 vCPUs (AMD EPYC).", "r²SCAN+U single point with independent-particle optics, 2 runs (18 atoms, 192 k-points, spin-polarised): 39 s (1 k-point for the optics, 53 empty bands) and 12 min (77 empty bands) on 16 vCPUs (AMD EPYC).", "Together these used 3.5 vCPU-hours."]}}